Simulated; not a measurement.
{"material": "AuZn with Pd on 5 of 10 Au sites and Ga on 2 of 10 Zn sites", "family": "alloyed compounds of solder joints and wire bonds", "design": {"compound": "AuZn", "pad_additive": "Pd", "pad_percent": 50, "solder_additive": "Ga", "solder_percent": 20}, "formula": "Au5Pd5Zn8Ga2", "started_from": "a measured structure of the plain compound (Matsuo et al., Transactions of the Japan Institute of Metals, 1981; Crystallography Open Database 1510322)", "space_group_of_that_start": "Pm-3m", "method": "r²SCAN, at 0 K, with the cell and atoms relaxed and without spin–orbit coupling", "check_against_measurements": {"summary": "For plain compounds the change of volume passed its check against diffraction, where differences between two missed by 1.6 percentage points (root mean square, 106 crystals), or 2.1 for those of Fe and Co (19). So did an additive's effect on it in alloys without Fe or Co, missing by 0.8 in 10 series. The heat was compared with calorimetry on 52 crystals, and on 11 additions, whose effects it missed by 3.7 kJ for each mole of atoms, against a bar of 2.5, and the energy above rivals is unchecked.", "properties": {"change of volume": {"bar": "missed, with an error in an additive's effect of 1.01 percentage points in alloys with Fe or Co, the only ones that missed, against a bar of 1 and 1.7 for predicting no change", "least_change_taken_as_resolved": "2.2 percentage points"}, "heat of reaction": {"bar": "missed, with an error in a change of 11 kJ for each mole of atoms, against a bar of 8 and 27 for predicting no change", "least_change_taken_as_resolved": "11.1 kJ/mol of atoms"}}}, "warnings": "The compound is in the lowest of the ordered structures that were tried, which isn't always the one that is known, and it may form only when hot or under pressure. Most measured compounds of Cu, Ni, Fe and Co give out more heat than is calculated, so a positive heat needn't mean that one doesn't form. The rivals are the elements and a list of binary compounds, calculated in the same way, with no solid solutions or ternary compounds. Phonons aren't tested.", "volume_change_on_forming_from_the_solid_elements_percent": -5.55, "heat_of_formation_kJ_per_mole_of_atoms": -38.62, "energy_above_its_rivals_kJ_per_mole_of_atoms": 2.27, "rivals_lowest_mixture_by_shares_of_the_atoms": {"AuZn": 0.5, "PdGa": 0.2, "PdZn": 0.3}, "largest_move_of_an_atom_on_relaxing_angstrom": 0.16, "largest_strain_of_the_cells_shape_percent": 5.9, "passes_the_test_of_stability": true, "test_of_stability": "On relaxing, no atom moves by over 0.6 Å and the cell's shape strains by at most 12%. The crystal also lies at most 5 kJ for each mole of atoms above its rivals, or, if the compound without additives already lies above its own rivals, at most 5 kJ more than that.", "volume_cubic_angstrom_per_atom": 14.929, "density_g_per_cm3": 12.12, "structure_before_relaxing": {"cell_angstrom": [[6.9354, 0.0, 0.0], [-2.7742, 6.3564, 0.0], [-1.3871, -0.6054, 6.7683]], "symbols": ["Au", "Zn", "Au", "Zn", "Au", "Zn", "Pd", "Ga", "Pd", "Zn", "Au", "Zn", "Pd", "Ga", "Pd", "Zn", "Au", "Zn", "Pd", "Zn"], "fractional_positions": [[0.0, 0.0, 0.0], [0.75, 0.2, 0.85], [0.0, 0.2, 0.6], [0.75, 0.4, 0.45], [0.5, 0.0, 0.5], [0.25, 0.2, 0.35], [0.0, 0.4, 0.2], [0.75, 0.6, 0.05], [0.5, 0.2, 0.1], [0.25, 0.4, 0.95], [0.0, 0.6, 0.8], [0.75, 0.8, 0.65], [0.5, 0.4, 0.7], [0.25, 0.6, 0.55], [0.0, 0.8, 0.4], [0.75, 0.0, 0.25], [0.5, 0.6, 0.3], [0.25, 0.8, 0.15], [0.5, 0.8, 0.9], [0.25, 0.0, 0.75]]}, "structure_after_relaxing": {"cell_angstrom": [[6.8596, -0.1988, -0.1413], [-2.9251, 6.603, 0.2365], [-1.4929, -0.3895, 6.6969]], "symbols": ["Au", "Zn", "Au", "Zn", "Au", "Zn", "Pd", "Ga", "Pd", "Zn", "Au", "Zn", "Pd", "Ga", "Pd", "Zn", "Au", "Zn", "Pd", "Zn"], "fractional_positions": [[-0.00629, -0.00094, 0.00524], [0.74332, 0.19953, 0.86334], [0.00276, 0.18531, 0.58849], [0.74997, 0.39766, 0.45304], [0.49837, 0.01458, 0.50902], [0.24602, 0.19837, 0.34492], [0.00497, 0.42255, 0.2062], [0.74656, 0.59215, 0.04896], [0.5016, 0.20393, 0.10292], [0.24141, 0.39058, 0.9496], [0.0023, 0.59865, 0.79936], [0.75119, 0.79887, 0.64176], [0.50077, 0.41378, 0.70617], [0.2525, 0.60181, 0.54819], [-0.00111, 0.78641, 0.3956], [0.74137, 0.00322, 0.24164], [0.49905, 0.59304, 0.29474], [0.2648, 0.81143, 0.14727], [0.49937, 0.78405, 0.89118], [0.26105, 0.00503, 0.76236]]}, "additives_sites": "One ordered arrangement, the lowest that the learned potential PET-MAD found on relaxing candidates. It also gave the starting volume.", "run_times": ["search of arrangements with the learned potential PET-MAD (20 atoms): 83 s on 16 vCPUs (AMD EPYC).", "r²SCAN relaxation of the cell, 2 runs (20 atoms): 353 to 1,964 s each on 16 vCPUs (AMD EPYC).", "r²SCAN bands in the DFT code (20 atoms): 355 s on 16 vCPUs (Intel Xeon)."]}